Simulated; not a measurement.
{"formula": "(N2H6)(HPO3F)2", "space_group": "C2/c", "property": "band gap under pressure", "method": {"name": "r²SCAN+rVV10, from cells of slightly less and more volume with the shape and atoms relaxed, at 0 K", "program": "dft", "known_error": "In our tests of r²SCAN on nine mostly stiff crystals without moments, the gap's dE/d ln V was on average 1.0 eV from the measured one and its dE/dP 7 meV per GPa, though a soft crystal's error per GPa can be many times that."}, "notes": ["Its molecules, chains or layers are only weakly bound to one another, so the modulus, and any slope per GPa, is rough.", "The remaining notes are on the crystal's structure and ground state.", "In a crystal of molecules, the gap in r²SCAN+rVV10 was typically 35 to 45% narrower than by G₀W₀ in our tests."], "values": {"gap_slope_with_pressure_meV_per_GPa": 77.5, "gap_slope_with_log_volume_eV": -2.38, "least_direct_gap_slope_with_log_volume_eV": -2.84, "hydrostatic_bulk_modulus_GPa": 30.7}, "structure": {"cell": {"a": 13.726, "b": 6.985, "c": 7.958, "beta": 95.73}, "sites": [["N", "8f", 0.0526, 0.1638, 0.2567], ["H", "8f", 0.0765, 0.294, 0.2098], ["H", "8f", 0.0774, 0.0484, 0.1864], ["H", "8f", 0.0797, 0.1499, 0.3856], ["H", "8f", 0.1134, 0.378, 0.9551], ["P", "8f", 0.1385, 0.3107, 0.6889], ["O", "8f", 0.1118, 0.1371, 0.5838], ["O", "8f", 0.1046, 0.4987, 0.1196], ["O", "8f", 0.1107, 0.2711, 0.8702], ["F", "8f", 0.2535, 0.3199, 0.712]], "relaxed_in": "r²SCAN+rVV10", "starting_structure": "a measured one from the Crystallography Open Database"}, "ground_state": {"method": "r²SCAN+rVV10", "program": "dft", "energy_above_hull_meV_per_atom": 63, "band_gap_eV": 6.4, "magnetic_order": "none"}, "notes_on_the_results": {"notes": ["With 2% less and more volume (steps of 0.02 in ln V), and the shape and atoms relaxed, the pressure changes by +0.65 and −0.58 GPa, which is a bulk modulus of 30.7 GPa. Each 1% of volume changes a by 0.49%, b by 0.16% and c by 0.35%, and the angles too.", "The r²SCAN+rVV10 gap changes by +49 meV when squeezed and by −47 meV when stretched, so dE/d ln V is −2.38 eV and dE/dP is 77.5 meV per GPa.", "The least direct gap changes by +58 meV when squeezed and by −55 meV when stretched, so its dE/d ln V is −2.84 eV and its dE/dP is 92.2 meV per GPa."]}, "run_times": {"this_property": ["r²SCAN+rVV10 relaxation in a fixed cell, 9 runs (40 atoms, 120 k-points): from 9 s (1 step) to 59 s (8 steps) on 16 vCPUs, summing to 4.8 min.", "r²SCAN+rVV10 single point with band energies, 3 runs (40 atoms): from 7 s (30 k-points, bands at 43 k-points) to 15 s (36 k-points, bands at 43 k-points) on 16 vCPUs, summing to 29 s.", "Together these used 84 vCPU-minutes."]}}